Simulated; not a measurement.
{"formula": "Sn3O2F2", "space_group": "Pnma", "property": "electric field gradients and quadrupole couplings", "method": {"name": "r²SCAN+rVV10", "program": "dft", "known_error": "In our tests on 74 crystals, 83 quadrupole couplings of various elements lay typically 10% from the measured ones, and within 25% four times in five, though small ones can be far off."}, "notes": ["The gradients are for atoms at rest. Vzz is the tensor's principal value of largest size. A coupling is the size of eQVzz/h, for the isotope's tabulated quadrupole moment Q (Stone, IAEA, INDC(NDS)-0833, 2021). A site's number counts its element's sites in the structure's order.", "Spin–orbit coupling is left out, which can move the gradients at and beside Sn. In our tests it moved some heavy elements' by next to nothing, and Bi's in Bi₂Se₃ by over half.", "The remaining notes are on the crystal's structure and ground state.", "The gap in r²SCAN+rVV10 is typically 20 to 30% too narrow, by our tests."], "values": {"sites": {"Sn1": {"Vzz_1e21_V_per_m2": -29.5, "asymmetry": 0.2}, "Sn2": {"Vzz_1e21_V_per_m2": -22.0, "asymmetry": 0.03}, "Sn3": {"Vzz_1e21_V_per_m2": -29.6, "asymmetry": 0.21}, "O": {"Vzz_1e21_V_per_m2": -1.62, "asymmetry": 0.67, "Vzz_axis": "at 64° to its shortest bond (to Sn)", "isotope": "17O", "quadrupole_coupling_size_MHz": 1.0, "highest_NQR_line_MHz": 0.279}, "F1": {"Vzz_1e21_V_per_m2": 7.61, "asymmetry": 0.37}, "F2": {"Vzz_1e21_V_per_m2": 7.02, "asymmetry": 0.58}}}, "structure": {"cell": {"a": 12.172, "b": 5.303, "c": 8.648}, "sites": [["Sn", "4c", 0.0829, 0.25, 0.1918], ["Sn", "4c", 0.0678, 0.25, 0.5973], ["Sn", "4c", 0.2812, 0.25, 0.8703], ["O", "8d", 0.0781, 0.0019, 0.3942], ["F", "4c", 0.2481, 0.25, 0.2386], ["F", "4c", 0.3381, 0.25, 0.6458]], "relaxed_in": "r²SCAN+rVV10", "starting_structure": "a calculated one from the Materials Project"}, "ground_state": {"method": "r²SCAN+rVV10", "program": "dft", "energy_above_hull_meV_per_atom": 84, "magnetic_order": "none"}, "notes_on_the_results": {"notes": ["By Löwdin's projections, O's p orbital along the axis of Vzz holds 1.68 electrons, and the two across it 1.66 each on average. These counts move charge from anions to cations, so they compare only between sites with like neighbours, and to about 0.03 electron. In our tests an imbalance of under 0.2 electron followed the gradient poorly."]}, "run_times": {"this_property": ["r²SCAN+rVV10 single point with electric field gradients (28 atoms, 105 k-points): 22 s on 16 vCPUs (AMD EPYC).", "r²SCAN+rVV10 single point (28 atoms, 105 k-points): 20 s on 16 vCPUs (AMD EPYC).", "Together these used 11 vCPU-minutes."]}}